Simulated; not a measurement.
{"fragment": "O", "formula": "O", "covered_by": "I*, 6 in the cell, or 5.9 a nm²", "face": "Ru(0001)", "about": "Part of a network of reactions for the thermal atomic layer deposition of Ru on itself. The slab was cut from the crystal at rev-vdW-DF2's lattice (a = 2.711, c = 4.276 Å), and is 6.4 Å thick, with its lowest 50% of atoms held. In rev-vdW-DF2's tests of this slab with Cl, CO and an adatom, a finer k-mesh than the energies' moved an energy of adsorption by up to 0.01 eV (0.5%), a wider cell (where the site was the same) by 0.01 eV (0.6%), and more held layers by 0.07 eV (3.3%), where the percentages are of those energies' mean size.", "method": "Plane-wave PAW DFT in our DFT code. rev-vdW-DF2 made the structures and vibrations, from starts that learned potentials proposed, and r²SCAN+rVV10, optB88-vdW and RPBE are single points on those structures. optB88-vdW is close kin to rev-vdW-DF2, so their agreement shows little. RPBE has no dispersion, so it binds large fragments too weakly, to the slab and to each other. A star marks what is adsorbed. Energies are electronic, with no zero-point energy unless they say so. PET-MAD ran with D3 dispersion. The slab is Ru64, with its lowest 32 atoms held, in a cell of 1.02 nm² by 22.5 Å, with a dipole correction. Its k-mesh is 2×2 shifted for structures and 3×3 shifted for energies, which are extrapolated from a Gaussian smearing of 0.2 eV. Each energy had a search for lower electronic states. rev-vdW-DF2's also tested for a magnet, and the other methods have spin only where it found one. In a bond or a structure the slab's atoms are marked (s) and the layer's (l), and z is from the slab's highest atom under the layer alone. Atoms count as bonded within 1.22 times the sum of their covalent radii plus 0.1 Å, and hollows of different stacking aren't told apart. Wavenumbers are with the slab held still, so by the reduced mass the stretch of a bond to one of its atoms is too low, by up to about half where that atom is much the lighter. The layer is held still too, so the stretch of a heavy atom's bond to one of its light atoms can be several times too low. The layer's copies are spectators, and whatever the equation names is added to them. Every structure has that same count, which stay whole on the slab but are arranged anew, and its energy is taken against the layer alone, as its own search arranged it, which needn't be the lowest way. What is added can squeeze the spectators into the rest of a small cell, which can cost more than on a wide face at this coverage. Only a metal atom that is added, bare or in a complex, may bond to spectators, and not if one of its ligands is their like. Any other bond to one counts as another species, and so as another step. Whether such a layer would form, or last at a process's temperature, isn't tested here.", "the_layer_alone_in_rev-vdW-DF2": {"copies_by_their_bonds": {"I to 3 Ru": 6}}, "known_errors": ["Against 9 binding energies of H, O and small molecules on Ru, Rh and Ir, derived from measurements, the mean absolute error was 0.33 eV (29% of the mean size) in rev-vdW-DF2, 0.49 (43%) in r²SCAN+rVV10, 0.33 (29%) in optB88-vdW and 0.29 (25%) in RPBE. In rev-vdW-DF2, all of them were too strong. RPBE's error is mostly that of NH₃ and two alkanes, which it binds too weakly or not at all. In rev-vdW-DF2, 7 differences between them of over 0.2 eV (0.61 on average) were 25% off, and 100% had the right sign. So rev-vdW-DF2 missed our pass mark (0.2 eV and 25%, with differences under 50% off and 85% right in sign). Trends between faces are barely tested. No measured case had a halogen, a precursor or a large ligand, or was on Mo or a compound.", "That check is of clean faces. Among spectators only two values were checked, water's binding among O on Ru and CO's barrier to burning among O on Rh (with 0.44 of a layer, against the measured 0.5), and the mean absolute error was 0.18 eV (20% of the mean size) in rev-vdW-DF2, 0.33 (37%) in r²SCAN+rVV10, 0.18 (21%) in optB88-vdW and 0.27 (30%) in RPBE. These are too few for a pass.", "A lower arrangement may exist. A fragment that is no step's reactant has seldom had such a start.", "Of 161 random states and tops on covered faces, a search twice as long from another seed found one lower by over 0.1 eV for 29 (18%), by 1.12 eV at most, and only a higher one for 25. It found one for 1 of the 2 that had none.", "In 14 random cases with no spin in the narrower cells, VASP's r²SCAN+rVV10 gave the saddles' heights over their two ends within 0.008 eV of this program's on average (1.0% of their mean size), and 0.04 eV at worst."], "search": "The learned potential PET-MAD relaxed 56 starts, and then 32 changes to the lowest. Another learned potential relaxed the lowest again. DFT relaxed 4 of the proposed structures.", "reaction": "H2O(g) → O* + H2(g)", "its_energy_eV": {"covered": {"rev-vdW-DF2": 0.0, "r²SCAN+rVV10": -0.05, "optB88-vdW": -0.07, "RPBE": 0.51, "range": "0.58 eV, 368% of their mean size (0.07 eV without RPBE)", "signs": "differ, but only by RPBE's"}, "clean": {"rev-vdW-DF2": -0.63, "r²SCAN+rVV10": -0.72, "optB88-vdW": -0.68, "RPBE": -0.18}}, "rise_from_the_clean_face_eV": {"rev-vdW-DF2": 0.64, "r²SCAN+rVV10": 0.67, "optB88-vdW": 0.61, "RPBE": 0.69, "range": "0.08 eV, 12% of their mean size (0.06 eV without RPBE)", "signs": "agree"}, "in_rev-vdW-DF2": {"bonded": "O to 3 Ru", "bonded_on_the_clean_face": "O to 3 Ru", "bonds_to_the_slab_Å": {"O1–Ru(s)": [1.95, 1.99, 2.02]}, "bader_charge_e": -0.86, "work_function_eV": {"the_layer_alone": 4.43, "with_it": 4.6}, "wavenumbers_cm-1": "392 434 486", "to_the_nearest_spectators_Å": ["O1–I(l) 3.31", "O1–I(l) 3.50", "O1–I(l) 3.60"], "structure_Å": "O1 0.00 0.00 1.15; Ru(s) -1.35 -0.81 0.00; Ru(s) 1.49 -0.82 0.07; Ru(s) 0.07 1.64 0.03; I(l) 1.67 -2.62 2.28; I(l) -0.06 3.33 2.23; I(l) 3.05 1.22 2.63"}, "run_times": ["a search for a fragment's layers with the learned potential PET-MAD (74 atoms): 681 s on 16 vCPUs (AMD EPYC).", "anneals by molecular dynamics, and relaxations with a learned potential, and not DFT (70 atoms): 118 s on one shared H100.", "relaxations with a learned potential, and not DFT, 2 runs (70 to 71 atoms): 1 to 2 s each on one shared H100.", "rev-vdW-DF2 relaxation of a slab in our DFT code, 8 runs (70 to 71 atoms): 32 to 127 s each on 16 vCPUs (AMD EPYC, Intel Xeon).", "rev-vdW-DF2 single point on a slab in our DFT code, with a search for lower electronic states, 3 runs (70 to 71 atoms): 19 to 257 s each on 16 vCPUs (AMD EPYC).", "a search for a fragment's poses with the learned potential PET-MAD (65 atoms): 27 s on 16 vCPUs (AMD EPYC).", "a search for a fragment's poses among spectators with the learned potential PET-MAD (71 atoms): 231 s on 16 vCPUs (AMD EPYC).", "r²SCAN+rVV10 single point on a slab in our DFT code, with a search for lower electronic states, 2 runs (70 to 71 atoms): 115 to 148 s each on 16 vCPUs (AMD EPYC).", "optB88-vdW single point on a slab in our DFT code, with a search for lower electronic states, 2 runs (70 to 71 atoms): 55 to 107 s each on 16 vCPUs (AMD EPYC, Intel Xeon).", "RPBE single point on a slab in our DFT code, with a search for lower electronic states, 2 runs (70 to 71 atoms): 43 s each on 16 vCPUs (AMD EPYC).", "rev-vdW-DF2 force constants of an adsorbate by finite differences in our DFT code (71 atoms): 259 s on 16 vCPUs (Intel Xeon)."]}